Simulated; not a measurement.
{"formula": "BaFe2Al9", "space_group": "P6/mmm", "property": "electron–phonon coupling and superconductivity", "method": {"name": "An attempt at harmonic phonons and their coupling to the electrons by linear response in r²SCAN, without spin–orbit coupling, and then at the isotropic Eliashberg equations, with an assumed μ* of 0.13, the conventional value (arXiv:cond-mat/9604124), which we take at the phonons' root mean square energy", "program": "dft", "known_error": "In our tests on 39 superconductors it gave 0.3 to 5.5 times the measured transition temperature, and typically 1.3 times, on 20 its λ was typically 1.5 times the value inferred from experiment, and a few metals that hardly superconduct, or don't, got transitions of up to 12 K."}, "notes": ["Spin fluctuations are left out, and if they are strong here they would lower the transition, or remove it.", "The remaining notes are on the crystal's structure and ground state.", "r²SCAN can give a metal moments that are too large, or that the real one lacks, and can choose the wrong order."], "caution": "Some of these results are doubtful; see the notes after them.", "structure": {"cell": {"a": 7.98, "c": 3.935}, "sites": [["Ba", "1a", 0, 0, 0], ["Fe", "2c", "1/3", "2/3", 0], ["Al", "3f", 0.5, 0, 0], ["Al", "6m", 0.2168, 0.4336, 0.5]], "relaxed_in": "r²SCAN", "starting_structure": "a calculated one from the Materials Project"}, "values": {"electron_phonon_coupling_lambda": null, "superconducting_temperature_K": null}, "ground_state": {"method": "r²SCAN", "program": "dft", "energy_above_hull_meV_per_atom": 0, "magnetic_order": "antiferromagnetic"}, "notes_on_the_results": {"notes": ["No value is given. The ground state has moments, which a run in PBEsol didn't keep, and this calculation is of the crystal without them.", "The run's numbers follow all the same. They may be far off.", "The DFT code relaxed the crystal again in r²SCAN, where its volume is 0.7% smaller. Linear response gave its harmonic phonons and their coupling to the electrons, on a mesh that stands for a supercell 12 Å wide. The electrons' smearing of 0.4 eV, with which the phonons were calculated, can hide a weak charge-density wave. For the sums over the Fermi surface, the phonons and their coupling were interpolated onto a much denser mesh.", "Coupling: λ = 0.55, with 0.61 states per eV per atom at r²SCAN's Fermi level. The phonons that couple have a logarithmic mean of 21.9 meV and a root mean square of 26.5 meV, so λ⟨ω²⟩ = 385 meV². That product goes inversely as the mass of the atoms that move, so it weighs light atoms most, and compares the strength of scattering only between crystals of like masses. The highest phonon is 58.0 meV.", "Phonons under 25.6 meV give half of λ. By wavevector, the 43% of the zone that couples most strongly gives half. The three lowest of the 36 branches give 12%. By the atoms that move, Ba gives 0.06, Fe gives 0.11 and Al gives 0.38.", "Transition: the isotropic Eliashberg equations give 2.5 K with an assumed repulsion of μ* = 0.13 at the phonons' root mean square energy, 3.9 K with 0.10 and 1.4 K with 0.16. McMillan's formula gives 2.8 K, and Allen and Dynes's 2.9 K.", "The anisotropic equations, which let the gap vary over the Fermi surface as it can in a clean crystal, and follow the density of states away from the Fermi level, give 2.7 K. At a quarter of that temperature, the middle 90% of the states at the Fermi level have gaps of 0.28 to 0.46 meV, a spread of 46% of their mean.", "The coupling makes the electrons 1 + λ = 1.55 times as heavy, and with that their heat capacity over the temperature is γ = 26.68 mJ/(mol K²) per formula unit. The bands alone give a plasma energy of E = 3.1 eV and a Fermi speed of v = 0.33 × 10⁶ m/s, in the mean over directions. Without defects, the London penetration depth is then ħc√(1 + λ)/E = 79 nm. Mitrović's fit gives a superconducting gap of Δ = 0.374 meV for the isotropic transition, and so a coherence length of ħv/(πΔ(1 + λ)) = 120 nm.", "With an eighth of the points on the mesh for the Fermi surface, λ comes out 1% higher, and the transition 0.2 K higher. The full mesh's density of states is within 3% of the converged one. The phonons' own mesh wasn't refined. At q = (0, 0, 0.5) and q = (0.5, 0, 0.5) in the reciprocal axes of the cell that is given, where a distortion would double the primitive cell, the phonons are merely interpolated, so an instability there could be missed."]}, "run_times": {"this_property": ["r²SCAN single point, 2 runs (12 atoms): 8 s (54 k-points) and 9 s (637 k-points) on 4 vCPUs (AMD EPYC).", "r²SCAN relaxation (12 atoms, 250 k-points, 5 steps): 9 s on 16 vCPUs (AMD EPYC).", "r²SCAN DFPT electron–phonon coupling with its ground state, Boltzmann resistivity and Eliashberg equations (12 atoms, 324 k-points, 12-point q-mesh, 6,144-point fine k- and q-mesh): 70 min on 60 vCPUs (Intel Xeon).", "Together these used 70 vCPU-hours."]}}